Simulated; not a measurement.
{"property": "capture of carriers at a defect's level", "host": "Hf₀.₅Zr₀.₅O₂ in hafnia's polar orthorhombic form, with Hf and Zr in alternate (001) planes", "formula": "HfZrO4", "space_group": "Pc", "defect": "Ge on a site of Hf", "symbol": "Ge_Hf", "level": "(+1/0)", "series": ["Capture at the levels of Ge_Hf in Hf₀.₅Zr₀.₅O₂ in hafnia's polar orthorhombic form, with Hf and Zr in alternate (001) planes", "Capture at the (+1/0) level of Ge_Hf in Hf₀.₅Zr₀.₅O₂ in hafnia's polar orthorhombic form, with Hf and Zr in alternate (001) planes, alone and with a neighbouring defect", "Capture at the (+1/0) level of defects on a site of Hf in Hf₀.₅Zr₀.₅O₂ in hafnia's polar orthorhombic form, with Hf and Zr in alternate (001) planes", "Capture at the (+1/0) level of Ge on a cation's site, in several hosts"], "method": "Every value is calculated by DFT, and not measured, in our plane-wave PAW DFT code. Each is under its method's name: the screened hybrid HSE06; DD-r²SCAN, which is r²SCAN with a share of 1/ε∞ = 0.205 of unscreened exact exchange; the middle-range hybrid HISS; or plain r²SCAN, whose gap is too narrow. The cell has 144 sites, on r²SCAN's lattice, with one mean-value k-point and smooth cutoffs centred on 510 eV (HSE06 and HISS) and 540 eV (DD-r²SCAN and r²SCAN). Each charge's start came from a search of many sites, shapes and spins in r²SCAN and HSE06. HSE06 relaxed those starts. To find two states that a downhill path joins, one charge's structure is then given the other charge and relaxed. Each method relaxed both states at those spins, and followed each along the line through the minima, with closed shells kept unpolarised. Lower electronic states were searched for at both minima's structures, and not at the other points. The points take a looser SCF tolerance than the default, which moved a test's energy by under 0.2 meV. Where the carrier leaves its orbital on the defect, the difference of the two curves is extended as a straight line. Levels have Kumagai and Oba's correction (Phys. Rev. B 89, 195205), and count from that method's own band edges. The ions beyond the cell are added, as a second vibration that a point charge displaces, to the relaxation energies, Huang–Rhys factors, light, barriers and cross-sections. Cross-sections follow Alkauskas, Yan and Van de Walle (Phys. Rev. B 90, 075202), on each method's anharmonic curves. All take HSE06's electron–phonon coupling with the bands within 26 meV of the edge, uncorrected for the cell's charge, and a point charge's Sommerfeld factor at HSE06's harmonic mean mass. That analysis is by our own code. There is no spin–orbit coupling, dispersion term, vibrational entropy or narrowing of the gap by vibrations.", "lab_check": {"result": "This kind missed most of the marks that were set before it was compared with measurements. Only its levels passed. The figures are HSE06's, mostly for Si, Ge and GaN, and no gate oxide or silicon nitride was checked.", "levels": "Passed in HSE06 and DD-r²SCAN, and missed in the other two. 55 of 57 were found, and missed by 0.13 eV on average (10% of the gap), and by up to 0.67. DD-r²SCAN's missed by 0.13, HISS's by 0.18 and r²SCAN's by 0.28. Differences within a host missed by 0.14 eV, which is 90% of their mean size, though those over 0.2 eV had the right sign in 93% of pairs. The only three in oxides (Ga₂O₃ and ZnO) were all about 0.4 eV too shallow (34 to 71% of their depth). HSE06's gaps of GaN and AlN are 8% too narrow, and the other hybrids' 5 to 16% too wide. Oxides' gaps may be further off.", "relaxation_energies": "Missed. 20 were too large by 0.17 eV on average (53% of the measured mean), as an offset and not a factor, and the other hybrids' were larger still. In GaN about 0.07 eV of that comes from how the measured ones are defined. Changes within a host were good to 28%, and those over 0.1 eV had the right sign in 96% of pairs. Ten phonon energies were 37% too low, largely as they leave out the ions beyond the cell.", "light": "Missed. All 16 energies were too low, by 0.45 eV on average (17%; DD-r²SCAN's missed by 12% and HISS's by 11%) and by up to 1.3 in ZnO, though changes over 0.2 eV within a host all had the right sign. Ten widths in GaN were within 11% on average, but their order was unreliable.", "cross_sections": "Missed badly. 30 of 44 got a value. The 16 that release under three times their relaxation energy were off by a median factor of 10, and by up to 10⁵. The other 14 were off by a median factor of about 6,000, and by up to 10¹⁰ or more, nearly all too low, as were all 7 at attractive centres.", "barriers": "Missed. The cross-sections' own had a value for only 11, which missed by 0.02 eV on average, or as much as their size. Of the 16 classical barriers on the curves, 8 were under 0.1 eV, and the rest were 0.12 to 2.3 eV. So a high barrier or a small cross-section here doesn't show that the real capture is slow."}, "known_error": "A random sample, of 69 levels of 25 defects, was repeated in HSE06 in a cell about twice as large, at one k-point. In gaps over 2 eV the levels moved by 0.3% of the gap on average, the relaxation energies by 1.5% of their mean and the barriers by 5% of theirs. In narrower gaps those were 1.3%, 7% and 27%, the last mostly in a few cases. Cross-sections typically moved under twofold, but at worst by over 10⁵ (in Ge). By the later, fuller set of those repeats, about one in nine distances between the minima, and one in seven Huang–Rhys factors, moved by 10% or more. Searching 26 crossings in all coordinates changed their barriers by about 20% of their mean, and lowered 5 by over 0.1 eV. In a small cell, VASP's HSE06 repeated 172 sums of the two relaxation energies to 0.3% of their mean in the wider gaps, and to 0.5% in the narrower. In one more it ended in another electronic state, and was 55% higher. A barrier that rests on an extended curve is rough. Searching 47 defects again, with three times the random moves, found a state that was over 0.1 eV lower at 5 of their 154 stable charges (3%), all in oxides.", "definitions": "Q is the mass-weighted distance along the straight line from the higher charge's minimum (x = 0) to the lower's (x = 1). A charge's relaxation energy is its energy at the other's structure above its own minimum. Its phonon energy is from the cell's curvature along Q about that minimum, and its Huang–Rhys factor counts the phonons in its relaxation. A barrier on the curves is the least classical energy at which the two states meet, with the carrier at its band's edge. Tunnelling or a crossing off the line can make a real activation energy far lower, and a repulsive centre's field adds to it. Marcus's is (released − λ)²/4λ, for the mean relaxation energy λ, where the two are within twofold. A capture is inverted if it releases more than the final charge's relaxation energy. Light's energies are vertical ones, between the level and that band's edge. They're given where they lie in the gap and both charges keep the carrier on the defect, and don't show that it glows. A width is at half height, for a Gaussian. It takes one vibration along the line for all those in the cell, and so is narrower than they would give wherever soft and stiff ones both take part. A cross-section is for direct capture by many phonons alone, into one final structure, and is the coefficient over √(3kT/m), with the density-of-states mass. It leaves out capture through excited or hydrogen-like states, other vibrations, Auger capture and light, so a real one can be far larger. The carrier is taken to be in its band, though many oxides trap holes by themselves. A host's atom between the sites, with an empty site beside it, has sometimes just swung aside by about 1 Å, with its bonds whole. A small v is a vacancy.", "notes_with_values_in_HSE06_unless_they_name_another_method": ["In this host HSE06 traps a hole with no defect, about 0.35 eV from its band's edge. So a defect binds one only by as much as its level is deeper than that.", "Some of these results are doubtful; see the notes after them."], "band_gap_eV": {"HSE06": 5.62, "DD-r²SCAN": 6.33, "HISS": 6.49, "r²SCAN": 4.47}, "level_above_valence_band_eV": {"HSE06": 0.68, "DD-r²SCAN": 1.09, "HISS": 1.19, "r²SCAN": 0.05}, "distance_between_the_minima_u½Å": {"HSE06": 3.54, "DD-r²SCAN": 3.63, "HISS": 3.82, "r²SCAN": 2.86}, "longest_move_of_an_atom_Å": {"HSE06": 0.24, "DD-r²SCAN": 0.26, "HISS": 0.29, "r²SCAN": 0.19}, "part_of_each_relaxation_energy_from_ions_beyond_the_cell_eV": 0.29, "states": [{"charge": 1, "net_spin_μB": 1, "structure_in_HSE06": "One Ge lies 0.35 Å from a 7-fold site of Hf, with 6 O at 1.88 to 1.97 Å.", "relaxation_is_a_rough_one_from_an_extended_curve_in": "HSE06, DD-r²SCAN and r²SCAN", "relaxation_energy_eV": {"HSE06": 1.17, "DD-r²SCAN": 1.32, "HISS": 1.51, "r²SCAN": 1.0}, "phonon_energy_meV": {"HSE06": 27, "DD-r²SCAN": 28, "HISS": 29, "r²SCAN": 24}, "Huang_Rhys_factor": {"HSE06": 37.0, "DD-r²SCAN": 41.0, "HISS": 45.0, "r²SCAN": 33.0}}, {"charge": 0, "net_spin_μB": 0, "structure_in_HSE06": "One Ge lies on a 7-fold site of Hf, with 6 O at 1.85 to 2.19 Å.", "relaxation_energy_eV": {"HSE06": 1.54, "DD-r²SCAN": 1.52, "HISS": 1.6, "r²SCAN": 1.2}, "phonon_energy_meV": {"HSE06": 31, "DD-r²SCAN": 29, "HISS": 29, "r²SCAN": 32}, "Huang_Rhys_factor": {"HSE06": 45.0, "DD-r²SCAN": 45.0, "HISS": 49.0, "r²SCAN": 32.0}}], "electron_capture": {"reaction": "Ge_Hf(+1) + e⁻ → Ge_Hf(0)", "centre": "attractive", "energy_released_eV": {"HSE06": 4.94, "DD-r²SCAN": 5.24, "HISS": 5.31, "r²SCAN": 4.41}, "barrier_on_the_curves_eV": {"DD-r²SCAN": "over 2.5", "HISS": "over 2.5"}, "Marcus's_barrier_eV": {"HSE06": 2.36, "DD-r²SCAN": "over 2.5", "HISS": 2.26, "r²SCAN": 2.5}, "emitted_light_eV": {"HSE06": 3.4, "DD-r²SCAN": 3.73, "HISS": 3.71, "r²SCAN": 3.22}, "its_width_at_0_K_eV": {"HSE06": 0.58, "DD-r²SCAN": 0.56, "HISS": 0.56, "r²SCAN": 0.56}, "doubts_on_the_cross_section": "In HSE06 the capture releases over three times its relaxation energy, where one vibration gives far too little, and other routes usually take over. An attractive centre often captures much faster through its hydrogen-like states.", "direct_multiphonon_cross_section_at_300_K_cm²": {"HSE06": "under 1e-24", "DD-r²SCAN": "under 1e-24", "HISS": "under 1e-24", "r²SCAN": "under 1e-24"}, "in_HSE06": {"coupling_eV_per_u½Å": 0.007, "coupling_taken_at": "Ge_Hf(+1)", "Sommerfeld_factor_at_300_K": 9.2}}, "hole_capture": {"reaction": "Ge_Hf(0) + h⁺ → Ge_Hf(+1)", "centre": "neutral", "energy_released_eV": {"HSE06": 0.68, "DD-r²SCAN": 1.09, "HISS": 1.19, "r²SCAN": 0.05}, "barrier_rests_on_an_extended_curve_in": "HSE06, DD-r²SCAN, HISS and r²SCAN", "barrier_on_the_curves_eV": {"HSE06": 0.07, "DD-r²SCAN": 0.01, "HISS": 0.03}, "Marcus's_barrier_eV": {"HSE06": 0.08, "DD-r²SCAN": 0.02, "HISS": 0.02, "r²SCAN": 0.25}, "absorbed_light_that_frees_the_carrier_eV": {"HSE06": 2.22, "DD-r²SCAN": 2.6, "HISS": 2.79, "r²SCAN": 1.25}, "doubts_on_the_cross_section": "A value over 1.7e-14 cm² passes what s-wave scattering allows at 300 K, so it only shows that the capture is very fast.", "direct_multiphonon_cross_section_at_300_K_cm²": {"HSE06": 4e-15, "DD-r²SCAN": 2.6e-14, "HISS": 1.6e-14, "r²SCAN": 2.8e-18}, "its_range_among_the_hybrids_in_decades": 0.8, "in_HSE06": {"coupling_eV_per_u½Å": 0.032, "coupling_taken_at": "Ge_Hf(+1)", "Sommerfeld_factor_at_300_K": 1.0, "coefficient_at_300_K_cm³_per_s": 3e-08, "cross_section_cm²": {"150 K": 2.8e-15, "450 K": 4.8e-15}, "its_activation_energy_near_300_K_eV": 0.01}}, "agreement_between_methods": {"the_level_lies": {"in the gap's lower half": "HSE06, DD-r²SCAN, HISS and r²SCAN"}, "the_lower_barrier_on_the_curves_is": {"the hole's": "HSE06, DD-r²SCAN, HISS and r²SCAN"}, "the_electron's_capture_is": {"inverted": "HSE06, DD-r²SCAN, HISS and r²SCAN"}, "the_hole's_capture_is": {"not inverted": "HSE06, DD-r²SCAN, HISS and r²SCAN"}, "range_of_λ_among_the_hybrids_as_percent_of_its_mean": 14}, "atoms_in_HSE06": {"orbital_that_takes_the_carrier": "By Löwdin's projections at x = 0.5 and one k-point, which can make like atoms differ, it has 57% on O3 (mostly p), 21% on O6 (mostly p) and 6% on O7 (mostly p), and 3% on the half of the atoms that is furthest from the defect.", "bonds_and_near_distances_that_change_most_Å_from_+1_to_0": ["Hf2–O3 2.588 → 2.239", "O3–O6 2.33 → 2.61", "O5–Ge1 1.943 → 2.188", "Zr1–O3 2.399 → 2.253", "Hf1–O4 2.429 → 2.521", "Zr1–O8 2.204 → 2.294", "Hf3–O7 2.240 → 2.153"], "columns": "atom | place at x = 0, in Å from the defect's middle | move to x = 1, in Å | moments at x = 0 and 1, in μB | Bader charges likewise", "nearest_atoms": ["Ge1 | 0.00 0.00 0.00 | -0.10 -0.19 -0.12 | 0.01 0.00 | 2.57 2.54", "O1 | 0.29 -1.04 1.54 | 0.00 -0.03 -0.05 | 0.00 0.00 | -1.35 -1.35", "O2 | -1.42 0.92 0.83 | -0.02 -0.06 -0.02 | 0.00 0.00 | -1.35 -1.35", "O3 | -0.93 -1.36 -0.94 | -0.16 -0.17 0.02 | 0.67 0.00 | -0.91 -1.36", "O4 | 0.63 1.17 -1.39 | -0.08 -0.08 -0.01 | 0.00 0.00 | -1.36 -1.35", "O5 | 1.09 1.23 1.03 | -0.01 0.02 0.01 | 0.00 0.00 | -1.37 -1.36", "O6 | 1.38 -1.10 -0.88 | 0.10 0.02 -0.01 | 0.23 0.00 | -1.24 -1.36", "Hf1 | 2.41 2.32 -0.21 | -0.02 -0.01 0.02 | 0.00 0.00 | 2.78 2.77", "O7 | -3.67 -1.09 -0.97 | -0.12 0.01 -0.01 | 0.04 0.00 | -1.36 -1.38", "Zr1 | -0.53 -2.75 -2.85 | -0.03 0.04 0.09 | 0.00 0.00 | 2.74 2.75", "Hf2 | -2.95 -2.79 -0.16 | 0.08 0.09 -0.04 | 0.00 0.00 | 2.77 2.78", "Hf3 | -5.51 -0.06 -0.22 | -0.02 0.00 -0.01 | 0.00 0.00 | 2.78 2.78", "O8 | 1.02 -3.75 -4.07 | 0.01 0.00 0.01 | 0.00 0.00 | -1.38 -1.38"]}, "curves_in_HSE06": {"columns": "x | Q in u½Å | the cell's energy in eV above its own minimum, of Ge_Hf(+1) | of Ge_Hf(0). Brackets mark a point that the curve leaves out, as one charge's electrons are changing their state there or before it, and a dash one that wasn't obtained.", "points": ["-1.37 | -4.85 | 2.638 | 7.249", "-1.05 | -3.71 | 1.430 | 5.288", "-0.72 | -2.54 | 0.625 | 3.670", "-0.37 | -1.33 | 0.160 | 2.344", "0.00 | 0.00 | 0.000 | 1.253", "0.25 | 0.88 | 0.063 | 0.716", "0.50 | 1.77 | 0.242 | 0.325", "0.75 | 2.65 | 0.510 | 0.084", "1.00 | 3.54 | (0.765) | 0.000", "1.33 | 4.69 | (0.906) | 0.156", "1.63 | 5.77 | – | 0.626", "1.92 | 6.79 | – | 1.434", "2.20 | 7.78 | – | 2.644"]}, "host_crystal": {"primitive_cell_Å": ["0.0000 5.0511 0.0000", "-0.0077 0.0000 5.0781", "5.2654 0.0000 -0.0080"], "supercell_matrix": [[-2, 1, -1], [1, -2, -1], [-1, -2, 1]], "nearest_image_Å": 12.5, "means_over_directions_in_r²SCAN": {"optical_permittivity": 4.88, "static_permittivity": 23.6, "mean_longitudinal_optical_phonon_meV": 83}, "masses_of_one_band_and_valley_in_HSE06": {"electron": {"density_of_states": 1.8, "harmonic_mean": 1.8}, "hole": {"density_of_states": 2.5, "harmonic_mean": 1.7}}}, "notes_on_the_results": {"notes_with_values_in_HSE06_unless_they_name_another_method": ["In HISS the carrier changes its orbital on the defect between the minima. The curves keep to one orbital, so barriers beyond that change are less sure.", "With no defect, this host traps two holes in HSE06 as an O–O bond, and this level is little deeper than that, if at all. "]}, "run_times": ["HSE06 relaxation and search for lower electronic states in our DFT code, 3 runs (144 atoms): 28 to 40 s each on one H100.", "HSE06 in our DFT code: both charges' relaxations, the points of both curves, and the searches for lower electronic states (144 atoms): 223 s on one H100.", "HSE06 relaxation of the perfect supercell, and band edges in the primitive cell, in our DFT code (144 atoms): 24 s on one H200.", "HSE06 electron–phonon couplings with the band edges in our DFT code (144 atoms): 110 s on one H100.", "DD-r²SCAN in our DFT code: both charges' relaxations, the points of both curves, and the searches for lower electronic states (144 atoms): 258 s on one H100.", "DD-r²SCAN relaxation of the perfect supercell, and band edges in the primitive cell, in our DFT code (144 atoms): 24 s on one H200.", "HISS in our DFT code: both charges' relaxations, the points of both curves, and the searches for lower electronic states (144 atoms): 329 s on one H100.", "HISS relaxation of the perfect supercell, and band edges in the primitive cell, in our DFT code (144 atoms): 34 s on one H200.", "r²SCAN in our DFT code: both charges' relaxations, the points of both curves, and the searches for lower electronic states (144 atoms): 982 s on 32 vCPUs (AMD EPYC 9755).", "r²SCAN relaxation of the perfect supercell, and band edges in the primitive cell, in our DFT code (144 atoms): 17 s on 32 vCPUs (AMD EPYC)."]}